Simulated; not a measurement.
{"series": "H beside W on the In site of bixbyite In₂O₃ in a stack of amorphous Al₂O₃ on bixbyite In₂O₃(001), by its depth at interface 1, bixbyite In₂O₃(001) under amorphous Al₂O₃", "what_changes": "its depth, and with it the local bonds and strain, which differ from site to site", "about": "These values are gathered from the members' own records, and the series may have further members that aren't given here. A pair of members is compared in the methods that have both. The methods disagree on it if two put it in opposite orders, each by more than any stated margin, and it's otherwise too close to tell if one is within that margin. Signs are counted likewise. A percentage is null where the mean size is within the margin. Agreement between methods doesn't show that they're right.", "quantities": [{"quantity": "the binding energy against the free atoms or radicals, in eV, with the Fermi level at mid-gap in bixbyite In₂O₃", "methods_and_checks": ["Plane-wave PAW DFT, with waves that fade out about a cutoff of 510 eV and end at 561, the one k-point (¼, ¼, ¼) and 0.01 eV of Gaussian smearing. The meta-GGA r²SCAN and the screened hybrid HSE06 each relaxed all the atoms, at a fixed lattice. The learned potential PET-MAD proposed the forms. Each defect is in its lowest held charge, and a group such as OH is whole unless a note says otherwise. A layer's band edges are calculated apart, in the same functional on a k-mesh, and lined up by the potential at its inner atoms. They are the bulk material's, and lack a thin layer's confinement, though a monolayer's are those of the lone sheet. A crystal's have r²SCAN's shift from spin–orbit coupling, which nothing else has, and a glass's lie in the tails of its bands. Against 10 measured activation energies of H₂'s reaction with dangling bonds and of the H's loss, with zero-point terms, HSE06 was 0.35 eV off on average (16% of their size). That missed our marks, but beat predicting no change between like cases. The others' mean misses were: HISS 0.36 eV (17%), r²SCAN 0.39 eV (18%). At the Si and Ge of a channel, its barriers counted from H₂ in the gas were on average 0.33 eV too low (21%), and its energies to free an H atom 0.48 eV too high (18%). Some of the measured barriers count from H₂ dissolved in the oxide, which could move that first error by 0.1 eV (6%) either way. Those are all in Si, SiGe, SiC or SiO₂, and no other material's, passivant's or step's energy was checked. r²SCAN's anharmonic X–H stretches were on average 2.6% from 12 measured ones, some of them on free surfaces. That failed our check, as it did no better between like cases than predicting no change. Against 10 measured levels of dangling bonds at Si and SiC under SiO₂, HSE06 was 0.58 eV off on average (28% of the gap). That failed our check, as it did no better between like cases than predicting no change. On Si its +1/0 levels were on average 0.31 eV too low (28%), and its 0/−1 levels 0.13 eV too high (12%). On SiC those of a C adatom over a second-layer C, which may not be the measured centre, were 2.01 eV too high (62%). Against 46 measured levels of main-group defects in bulk crystals, placed in the middle of such stacks' channels, HSE06 gave a value for 43, and was 0.13 eV off on average (7% of the gap). That missed our marks, but beat predicting no change between like cases. Against 24 measured levels of transition metals placed likewise, HSE06 was 0.18 eV off on average (13% of the gap). That passed our check. Against 9 measured levels in insulators, which are less surely assigned, HSE06 gave a value for 7, and was 0.54 eV off on average (8% of the insulator's calculated gap), mostly too low. That missed our marks, but beat predicting no change between like cases. Against 36 measured valence offsets at insulators, HSE06 was 0.73 eV off on average (36% of their size), mostly too low. That missed our marks, but beat predicting no change between like cases. HSE06's isotropic hyperfine couplings were a median of 22% from 9 measured ones. That missed our marks, but beat predicting no change between like cases. On amorphous Al₂O₃ on bixbyite In₂O₃(001): The disorder of so small a cell leaves a built-in field of about 0.5 V/nm in the film, in HSE06, which shifts its levels with depth."], "members": [{"member": "at a depth of 0.9 Å (In47, which was bonded to six O)", "note": "At mid-gap HSE06 has the charge +3 when bare, and +4 with the passivant. In HSE06's charge +4, +3 and +2 the passivant isn't bonded to W231, as it is in the rest. A level between the two sorts moves the passivant, which may have a barrier. With the passivant: In charge +2 the atoms ended in different forms in HSE06 and r²SCAN, so part of their difference is one of structure.", "HSE06": 3.46, "HISS": 3.67, "r²SCAN": 3.13}, {"member": "at a depth of 3.7 Å (In38, which was bonded to six O)", "note": "At mid-gap HSE06 has the charge +3 when bare, and +4 with the passivant. In HSE06's charge +4, +3 and +2 the passivant isn't bonded to W231, as it is in the rest. A level between the two sorts moves the passivant, which may have a barrier. With the passivant: In charge +2 the atoms ended in different forms in HSE06 and r²SCAN, so part of their difference is one of structure.", "HSE06": 3.1, "HISS": 3.26, "r²SCAN": 2.76}, {"member": "at a depth of 6.6 Å (In25, which was bonded to six O)", "note": "At mid-gap HSE06 has the charge +3 when bare, and +4 with the passivant. In HSE06's charge +4, +3 and +2 the passivant isn't bonded to W231, as it is in the rest. A level between the two sorts moves the passivant, which may have a barrier. With the passivant: In charge +3 and +2 the atoms ended in different forms in HSE06 and r²SCAN, so part of their difference is one of structure.", "HSE06": 3.08, "HISS": 3.23, "r²SCAN": 2.79}], "agreement": {"margin": 0.05, "all methods": {"on_each_member's_sign": {"agree": 3, "disagree": 0}, "on_each_pair's_order": {"agree": 2, "disagree": 0, "too_close_to_tell": 1}}, "HISS against HSE06": {"on_each_member's_sign": {"agree": 3, "disagree": 0}, "on_each_pair's_order": {"agree": 2, "disagree": 0, "too_close_to_tell": 1}, "mean_difference": 0.173, "mean_absolute_difference_as_percent_of_the_mean_size": 5.4, "mean_absolute_difference_in_changes_between_members_as_percent_of_their_mean_size": 15.8}, "r²SCAN against HSE06": {"on_each_member's_sign": {"agree": 3, "disagree": 0}, "on_each_pair's_order": {"agree": 2, "disagree": 0, "too_close_to_tell": 1}, "mean_difference": -0.32, "mean_absolute_difference_as_percent_of_the_mean_size": 10.0, "mean_absolute_difference_in_changes_between_members_as_percent_of_their_mean_size": 13.2}}}, {"quantity": "the energy that passivation takes up, in eV, with atoms exchanged with their elements and the Fermi level at mid-gap in bixbyite In₂O₃", "methods_and_checks": ["Plane-wave PAW DFT, with waves that fade out about a cutoff of 510 eV and end at 561, the one k-point (¼, ¼, ¼) and 0.01 eV of Gaussian smearing. The meta-GGA r²SCAN and the screened hybrid HSE06 each relaxed all the atoms, at a fixed lattice. The learned potential PET-MAD proposed the forms. Each defect is in its lowest held charge, and a group such as OH is whole unless a note says otherwise. A layer's band edges are calculated apart, in the same functional on a k-mesh, and lined up by the potential at its inner atoms. They are the bulk material's, and lack a thin layer's confinement, though a monolayer's are those of the lone sheet. A crystal's have r²SCAN's shift from spin–orbit coupling, which nothing else has, and a glass's lie in the tails of its bands. Against 10 measured activation energies of H₂'s reaction with dangling bonds and of the H's loss, with zero-point terms, HSE06 was 0.35 eV off on average (16% of their size). That missed our marks, but beat predicting no change between like cases. The others' mean misses were: HISS 0.36 eV (17%), r²SCAN 0.39 eV (18%). At the Si and Ge of a channel, its barriers counted from H₂ in the gas were on average 0.33 eV too low (21%), and its energies to free an H atom 0.48 eV too high (18%). Some of the measured barriers count from H₂ dissolved in the oxide, which could move that first error by 0.1 eV (6%) either way. Those are all in Si, SiGe, SiC or SiO₂, and no other material's, passivant's or step's energy was checked. r²SCAN's anharmonic X–H stretches were on average 2.6% from 12 measured ones, some of them on free surfaces. That failed our check, as it did no better between like cases than predicting no change. Against 10 measured levels of dangling bonds at Si and SiC under SiO₂, HSE06 was 0.58 eV off on average (28% of the gap). That failed our check, as it did no better between like cases than predicting no change. On Si its +1/0 levels were on average 0.31 eV too low (28%), and its 0/−1 levels 0.13 eV too high (12%). On SiC those of a C adatom over a second-layer C, which may not be the measured centre, were 2.01 eV too high (62%). Against 46 measured levels of main-group defects in bulk crystals, placed in the middle of such stacks' channels, HSE06 gave a value for 43, and was 0.13 eV off on average (7% of the gap). That missed our marks, but beat predicting no change between like cases. Against 24 measured levels of transition metals placed likewise, HSE06 was 0.18 eV off on average (13% of the gap). That passed our check. Against 9 measured levels in insulators, which are less surely assigned, HSE06 gave a value for 7, and was 0.54 eV off on average (8% of the insulator's calculated gap), mostly too low. That missed our marks, but beat predicting no change between like cases. Against 36 measured valence offsets at insulators, HSE06 was 0.73 eV off on average (36% of their size), mostly too low. That missed our marks, but beat predicting no change between like cases. HSE06's isotropic hyperfine couplings were a median of 22% from 9 measured ones. That missed our marks, but beat predicting no change between like cases. On amorphous Al₂O₃ on bixbyite In₂O₃(001): The disorder of so small a cell leaves a built-in field of about 0.5 V/nm in the film, in HSE06, which shifts its levels with depth."], "members": [{"member": "at a depth of 0.9 Å (In47, which was bonded to six O)", "note": "At mid-gap HSE06 has the charge +3 when bare, and +4 with the passivant. In HSE06's charge +4, +3 and +2 the passivant isn't bonded to W231, as it is in the rest. A level between the two sorts moves the passivant, which may have a barrier. With the passivant: In charge +2 the atoms ended in different forms in HSE06 and r²SCAN, so part of their difference is one of structure.", "HSE06": -1.2, "HISS": -1.41, "r²SCAN": -0.79}, {"member": "at a depth of 3.7 Å (In38, which was bonded to six O)", "note": "At mid-gap HSE06 has the charge +3 when bare, and +4 with the passivant. In HSE06's charge +4, +3 and +2 the passivant isn't bonded to W231, as it is in the rest. A level between the two sorts moves the passivant, which may have a barrier. With the passivant: In charge +2 the atoms ended in different forms in HSE06 and r²SCAN, so part of their difference is one of structure.", "HSE06": -0.83, "HISS": -1.0, "r²SCAN": -0.42}, {"member": "at a depth of 6.6 Å (In25, which was bonded to six O)", "note": "At mid-gap HSE06 has the charge +3 when bare, and +4 with the passivant. In HSE06's charge +4, +3 and +2 the passivant isn't bonded to W231, as it is in the rest. A level between the two sorts moves the passivant, which may have a barrier. With the passivant: In charge +3 and +2 the atoms ended in different forms in HSE06 and r²SCAN, so part of their difference is one of structure.", "HSE06": -0.82, "HISS": -0.97, "r²SCAN": -0.45}], "agreement": {"margin": 0.05, "all methods": {"on_each_member's_sign": {"agree": 3, "disagree": 0}, "on_each_pair's_order": {"agree": 2, "disagree": 0, "too_close_to_tell": 1}}, "HISS against HSE06": {"on_each_member's_sign": {"agree": 3, "disagree": 0}, "on_each_pair's_order": {"agree": 2, "disagree": 0, "too_close_to_tell": 1}, "mean_difference": -0.177, "mean_absolute_difference_as_percent_of_the_mean_size": 18.6, "mean_absolute_difference_in_changes_between_members_as_percent_of_their_mean_size": 15.8}, "r²SCAN against HSE06": {"on_each_member's_sign": {"agree": 3, "disagree": 0}, "on_each_pair's_order": {"agree": 2, "disagree": 0, "too_close_to_tell": 1}, "mean_difference": 0.397, "mean_absolute_difference_as_percent_of_the_mean_size": 41.8, "mean_absolute_difference_in_changes_between_members_as_percent_of_their_mean_size": 10.5}}}, {"quantity": "the level +4/+3 with the passivant, in eV over the valence edge of bixbyite In₂O₃", "methods_and_checks": ["Plane-wave PAW DFT, with waves that fade out about a cutoff of 510 eV and end at 561, the one k-point (¼, ¼, ¼) and 0.01 eV of Gaussian smearing. The meta-GGA r²SCAN and the screened hybrid HSE06 each relaxed all the atoms, at a fixed lattice. The learned potential PET-MAD proposed the forms. Each defect is in its lowest held charge, and a group such as OH is whole unless a note says otherwise. A layer's band edges are calculated apart, in the same functional on a k-mesh, and lined up by the potential at its inner atoms. They are the bulk material's, and lack a thin layer's confinement, though a monolayer's are those of the lone sheet. A crystal's have r²SCAN's shift from spin–orbit coupling, which nothing else has, and a glass's lie in the tails of its bands. Against 10 measured activation energies of H₂'s reaction with dangling bonds and of the H's loss, with zero-point terms, HSE06 was 0.35 eV off on average (16% of their size). That missed our marks, but beat predicting no change between like cases. The others' mean misses were: HISS 0.36 eV (17%), r²SCAN 0.39 eV (18%). At the Si and Ge of a channel, its barriers counted from H₂ in the gas were on average 0.33 eV too low (21%), and its energies to free an H atom 0.48 eV too high (18%). Some of the measured barriers count from H₂ dissolved in the oxide, which could move that first error by 0.1 eV (6%) either way. Those are all in Si, SiGe, SiC or SiO₂, and no other material's, passivant's or step's energy was checked. r²SCAN's anharmonic X–H stretches were on average 2.6% from 12 measured ones, some of them on free surfaces. That failed our check, as it did no better between like cases than predicting no change. Against 10 measured levels of dangling bonds at Si and SiC under SiO₂, HSE06 was 0.58 eV off on average (28% of the gap). That failed our check, as it did no better between like cases than predicting no change. On Si its +1/0 levels were on average 0.31 eV too low (28%), and its 0/−1 levels 0.13 eV too high (12%). On SiC those of a C adatom over a second-layer C, which may not be the measured centre, were 2.01 eV too high (62%). Against 46 measured levels of main-group defects in bulk crystals, placed in the middle of such stacks' channels, HSE06 gave a value for 43, and was 0.13 eV off on average (7% of the gap). That missed our marks, but beat predicting no change between like cases. Against 24 measured levels of transition metals placed likewise, HSE06 was 0.18 eV off on average (13% of the gap). That passed our check. Against 9 measured levels in insulators, which are less surely assigned, HSE06 gave a value for 7, and was 0.54 eV off on average (8% of the insulator's calculated gap), mostly too low. That missed our marks, but beat predicting no change between like cases. Against 36 measured valence offsets at insulators, HSE06 was 0.73 eV off on average (36% of their size), mostly too low. That missed our marks, but beat predicting no change between like cases. HSE06's isotropic hyperfine couplings were a median of 22% from 9 measured ones. That missed our marks, but beat predicting no change between like cases. On amorphous Al₂O₃ on bixbyite In₂O₃(001): The disorder of so small a cell leaves a built-in field of about 0.5 V/nm in the film, in HSE06, which shifts its levels with depth."], "members": [{"member": "at a depth of 0.9 Å (In47, which was bonded to six O)", "note": "In HSE06's charge +4, +3 and +2 the passivant isn't bonded to W231, as it is in the rest. A level between the two sorts moves the passivant, which may have a barrier. With the passivant: In charge +2 the atoms ended in different forms in HSE06 and r²SCAN, so part of their difference is one of structure.", "HSE06": 2.22, "HISS": 2.58, "TASK": 1.82, "r²SCAN": 1.58}, {"member": "at a depth of 3.7 Å (In38, which was bonded to six O)", "note": "In HSE06's charge +4, +3 and +2 the passivant isn't bonded to W231, as it is in the rest. A level between the two sorts moves the passivant, which may have a barrier. With the passivant: In charge +2 the atoms ended in different forms in HSE06 and r²SCAN, so part of their difference is one of structure.", "HSE06": 2.0, "HISS": 2.36, "TASK": 1.58, "r²SCAN": 1.36}, {"member": "at a depth of 6.6 Å (In25, which was bonded to six O)", "note": "In HSE06's charge +4, +3 and +2 the passivant isn't bonded to W231, as it is in the rest. A level between the two sorts moves the passivant, which may have a barrier. With the passivant: In charge +3 and +2 the atoms ended in different forms in HSE06 and r²SCAN, so part of their difference is one of structure.", "HSE06": 2.25, "HISS": 2.58, "TASK": 1.97, "r²SCAN": 1.61}], "agreement": {"margin": 0.05, "HISS against HSE06": {"on_each_member's_sign": {"agree": 3, "disagree": 0}, "on_each_pair's_order": {"agree": 2, "disagree": 0, "too_close_to_tell": 1}, "mean_difference": 0.35, "mean_absolute_difference_as_percent_of_the_mean_size": 16.2, "mean_absolute_difference_in_changes_between_members_as_percent_of_their_mean_size": 12.0}, "TASK against HSE06": {"on_each_member's_sign": {"agree": 3, "disagree": 0}, "on_each_pair's_order": {"agree": 2, "disagree": 0, "too_close_to_tell": 1}, "mean_difference": -0.367, "mean_absolute_difference_as_percent_of_the_mean_size": 17.0, "mean_absolute_difference_in_changes_between_members_as_percent_of_their_mean_size": 56.0}, "r²SCAN against HSE06": {"on_each_member's_sign": {"agree": 3, "disagree": 0}, "on_each_pair's_order": {"agree": 2, "disagree": 0, "too_close_to_tell": 1}, "mean_difference": -0.64, "mean_absolute_difference_as_percent_of_the_mean_size": 29.7, "mean_absolute_difference_in_changes_between_members_as_percent_of_their_mean_size": 0.0}}}, {"quantity": "the level +3/+2 with the passivant, in eV over the valence edge of bixbyite In₂O₃", "methods_and_checks": ["Plane-wave PAW DFT, with waves that fade out about a cutoff of 510 eV and end at 561, the one k-point (¼, ¼, ¼) and 0.01 eV of Gaussian smearing. The meta-GGA r²SCAN and the screened hybrid HSE06 each relaxed all the atoms, at a fixed lattice. The learned potential PET-MAD proposed the forms. Each defect is in its lowest held charge, and a group such as OH is whole unless a note says otherwise. A layer's band edges are calculated apart, in the same functional on a k-mesh, and lined up by the potential at its inner atoms. They are the bulk material's, and lack a thin layer's confinement, though a monolayer's are those of the lone sheet. A crystal's have r²SCAN's shift from spin–orbit coupling, which nothing else has, and a glass's lie in the tails of its bands. Against 10 measured activation energies of H₂'s reaction with dangling bonds and of the H's loss, with zero-point terms, HSE06 was 0.35 eV off on average (16% of their size). That missed our marks, but beat predicting no change between like cases. The others' mean misses were: HISS 0.36 eV (17%), r²SCAN 0.39 eV (18%). At the Si and Ge of a channel, its barriers counted from H₂ in the gas were on average 0.33 eV too low (21%), and its energies to free an H atom 0.48 eV too high (18%). Some of the measured barriers count from H₂ dissolved in the oxide, which could move that first error by 0.1 eV (6%) either way. Those are all in Si, SiGe, SiC or SiO₂, and no other material's, passivant's or step's energy was checked. r²SCAN's anharmonic X–H stretches were on average 2.6% from 12 measured ones, some of them on free surfaces. That failed our check, as it did no better between like cases than predicting no change. Against 10 measured levels of dangling bonds at Si and SiC under SiO₂, HSE06 was 0.58 eV off on average (28% of the gap). That failed our check, as it did no better between like cases than predicting no change. On Si its +1/0 levels were on average 0.31 eV too low (28%), and its 0/−1 levels 0.13 eV too high (12%). On SiC those of a C adatom over a second-layer C, which may not be the measured centre, were 2.01 eV too high (62%). Against 46 measured levels of main-group defects in bulk crystals, placed in the middle of such stacks' channels, HSE06 gave a value for 43, and was 0.13 eV off on average (7% of the gap). That missed our marks, but beat predicting no change between like cases. Against 24 measured levels of transition metals placed likewise, HSE06 was 0.18 eV off on average (13% of the gap). That passed our check. Against 9 measured levels in insulators, which are less surely assigned, HSE06 gave a value for 7, and was 0.54 eV off on average (8% of the insulator's calculated gap), mostly too low. That missed our marks, but beat predicting no change between like cases. Against 36 measured valence offsets at insulators, HSE06 was 0.73 eV off on average (36% of their size), mostly too low. That missed our marks, but beat predicting no change between like cases. HSE06's isotropic hyperfine couplings were a median of 22% from 9 measured ones. That missed our marks, but beat predicting no change between like cases. On amorphous Al₂O₃ on bixbyite In₂O₃(001): The disorder of so small a cell leaves a built-in field of about 0.5 V/nm in the film, in HSE06, which shifts its levels with depth."], "members": [{"member": "at a depth of 0.9 Å (In47, which was bonded to six O)", "note": "In HSE06 these two charges are never the lowest together. In HSE06's charge +4, +3 and +2 the passivant isn't bonded to W231, as it is in the rest. A level between the two sorts moves the passivant, which may have a barrier. With the passivant: In charge +2 the atoms ended in different forms in HSE06 and r²SCAN, so part of their difference is one of structure.", "HSE06": 3.62, "HISS": 4.25, "TASK": 2.92, "r²SCAN": 2.51}, {"member": "at a depth of 3.7 Å (In38, which was bonded to six O)", "note": "In HSE06's charge +4, +3 and +2 the passivant isn't bonded to W231, as it is in the rest. A level between the two sorts moves the passivant, which may have a barrier. With the passivant: In charge +2 the atoms ended in different forms in HSE06 and r²SCAN, so part of their difference is one of structure.", "HSE06": 2.71, "HISS": 3.18, "TASK": 2.17, "r²SCAN": 2.05}, {"member": "at a depth of 6.6 Å (In25, which was bonded to six O)", "note": "In HSE06 these two charges are never the lowest together. In HSE06's charge +4, +3 and +2 the passivant isn't bonded to W231, as it is in the rest. A level between the two sorts moves the passivant, which may have a barrier. With the passivant: In charge +3 and +2 the atoms ended in different forms in HSE06 and r²SCAN, so part of their difference is one of structure.", "HSE06": 2.99, "HISS": 3.42, "TASK": 2.52, "r²SCAN": 2.02}], "agreement": {"margin": 0.05, "HISS against HSE06": {"on_each_member's_sign": {"agree": 3, "disagree": 0}, "on_each_pair's_order": {"agree": 3, "disagree": 0}, "mean_difference": 0.51, "mean_absolute_difference_as_percent_of_the_mean_size": 16.4, "mean_absolute_difference_in_changes_between_members_as_percent_of_their_mean_size": 22.0}, "TASK against HSE06": {"on_each_member's_sign": {"agree": 3, "disagree": 0}, "on_each_pair's_order": {"agree": 3, "disagree": 0}, "mean_difference": -0.57, "mean_absolute_difference_as_percent_of_the_mean_size": 18.3, "mean_absolute_difference_in_changes_between_members_as_percent_of_their_mean_size": 25.3}, "r²SCAN against HSE06": {"on_each_member's_sign": {"agree": 3, "disagree": 0}, "on_each_pair's_order": {"agree": 2, "disagree": 0, "too_close_to_tell": 1}, "mean_difference": -0.913, "mean_absolute_difference_as_percent_of_the_mean_size": 29.4, "mean_absolute_difference_in_changes_between_members_as_percent_of_their_mean_size": 49.5}}}, {"quantity": "the level +3/+1 with the passivant, in eV over the valence edge of bixbyite In₂O₃", "methods_and_checks": ["Plane-wave PAW DFT, with waves that fade out about a cutoff of 510 eV and end at 561, the one k-point (¼, ¼, ¼) and 0.01 eV of Gaussian smearing. The meta-GGA r²SCAN and the screened hybrid HSE06 each relaxed all the atoms, at a fixed lattice. The learned potential PET-MAD proposed the forms. Each defect is in its lowest held charge, and a group such as OH is whole unless a note says otherwise. A layer's band edges are calculated apart, in the same functional on a k-mesh, and lined up by the potential at its inner atoms. They are the bulk material's, and lack a thin layer's confinement, though a monolayer's are those of the lone sheet. A crystal's have r²SCAN's shift from spin–orbit coupling, which nothing else has, and a glass's lie in the tails of its bands. Against 10 measured activation energies of H₂'s reaction with dangling bonds and of the H's loss, with zero-point terms, HSE06 was 0.35 eV off on average (16% of their size). That missed our marks, but beat predicting no change between like cases. The others' mean misses were: HISS 0.36 eV (17%), r²SCAN 0.39 eV (18%). At the Si and Ge of a channel, its barriers counted from H₂ in the gas were on average 0.33 eV too low (21%), and its energies to free an H atom 0.48 eV too high (18%). Some of the measured barriers count from H₂ dissolved in the oxide, which could move that first error by 0.1 eV (6%) either way. Those are all in Si, SiGe, SiC or SiO₂, and no other material's, passivant's or step's energy was checked. r²SCAN's anharmonic X–H stretches were on average 2.6% from 12 measured ones, some of them on free surfaces. That failed our check, as it did no better between like cases than predicting no change. Against 10 measured levels of dangling bonds at Si and SiC under SiO₂, HSE06 was 0.58 eV off on average (28% of the gap). That failed our check, as it did no better between like cases than predicting no change. On Si its +1/0 levels were on average 0.31 eV too low (28%), and its 0/−1 levels 0.13 eV too high (12%). On SiC those of a C adatom over a second-layer C, which may not be the measured centre, were 2.01 eV too high (62%). Against 46 measured levels of main-group defects in bulk crystals, placed in the middle of such stacks' channels, HSE06 gave a value for 43, and was 0.13 eV off on average (7% of the gap). That missed our marks, but beat predicting no change between like cases. Against 24 measured levels of transition metals placed likewise, HSE06 was 0.18 eV off on average (13% of the gap). That passed our check. Against 9 measured levels in insulators, which are less surely assigned, HSE06 gave a value for 7, and was 0.54 eV off on average (8% of the insulator's calculated gap), mostly too low. That missed our marks, but beat predicting no change between like cases. Against 36 measured valence offsets at insulators, HSE06 was 0.73 eV off on average (36% of their size), mostly too low. That missed our marks, but beat predicting no change between like cases. HSE06's isotropic hyperfine couplings were a median of 22% from 9 measured ones. That missed our marks, but beat predicting no change between like cases. On amorphous Al₂O₃ on bixbyite In₂O₃(001): The disorder of so small a cell leaves a built-in field of about 0.5 V/nm in the film, in HSE06, which shifts its levels with depth."], "members": [{"member": "at a depth of 0.9 Å (In47, which was bonded to six O)", "note": "In HSE06's charge +4, +3 and +2 the passivant isn't bonded to W231, as it is in the rest. A level between the two sorts moves the passivant, which may have a barrier. With the passivant: In charge +2 the atoms ended in different forms in HSE06 and r²SCAN, so part of their difference is one of structure.", "HSE06": 3.17, "HISS": 3.89, "TASK": 2.29, "r²SCAN": 2.3}, {"member": "at a depth of 6.6 Å (In25, which was bonded to six O)", "note": "In HSE06's charge +4, +3 and +2 the passivant isn't bonded to W231, as it is in the rest. A level between the two sorts moves the passivant, which may have a barrier. With the passivant: In charge +3 and +2 the atoms ended in different forms in HSE06 and r²SCAN, so part of their difference is one of structure.", "HSE06": 2.86, "HISS": 3.47, "TASK": 2.16, "r²SCAN": 2.07}], "agreement": {"margin": 0.05, "HISS against HSE06": {"on_each_member's_sign": {"agree": 2, "disagree": 0}, "on_each_pair's_order": {"agree": 1, "disagree": 0}, "mean_difference": 0.665, "mean_absolute_difference_as_percent_of_the_mean_size": 22.1, "mean_absolute_difference_in_changes_between_members_as_percent_of_their_mean_size": 35.5}, "TASK against HSE06": {"on_each_member's_sign": {"agree": 2, "disagree": 0}, "on_each_pair's_order": {"agree": 1, "disagree": 0}, "mean_difference": -0.79, "mean_absolute_difference_as_percent_of_the_mean_size": 26.2, "mean_absolute_difference_in_changes_between_members_as_percent_of_their_mean_size": 58.1}, "r²SCAN against HSE06": {"on_each_member's_sign": {"agree": 2, "disagree": 0}, "on_each_pair's_order": {"agree": 1, "disagree": 0}, "mean_difference": -0.83, "mean_absolute_difference_as_percent_of_the_mean_size": 27.5, "mean_absolute_difference_in_changes_between_members_as_percent_of_their_mean_size": 25.8}}}, {"quantity": "the level +2/+1 with the passivant, in eV over the valence edge of bixbyite In₂O₃", "methods_and_checks": ["Plane-wave PAW DFT, with waves that fade out about a cutoff of 510 eV and end at 561, the one k-point (¼, ¼, ¼) and 0.01 eV of Gaussian smearing. The meta-GGA r²SCAN and the screened hybrid HSE06 each relaxed all the atoms, at a fixed lattice. The learned potential PET-MAD proposed the forms. Each defect is in its lowest held charge, and a group such as OH is whole unless a note says otherwise. A layer's band edges are calculated apart, in the same functional on a k-mesh, and lined up by the potential at its inner atoms. They are the bulk material's, and lack a thin layer's confinement, though a monolayer's are those of the lone sheet. A crystal's have r²SCAN's shift from spin–orbit coupling, which nothing else has, and a glass's lie in the tails of its bands. Against 10 measured activation energies of H₂'s reaction with dangling bonds and of the H's loss, with zero-point terms, HSE06 was 0.35 eV off on average (16% of their size). That missed our marks, but beat predicting no change between like cases. The others' mean misses were: HISS 0.36 eV (17%), r²SCAN 0.39 eV (18%). At the Si and Ge of a channel, its barriers counted from H₂ in the gas were on average 0.33 eV too low (21%), and its energies to free an H atom 0.48 eV too high (18%). Some of the measured barriers count from H₂ dissolved in the oxide, which could move that first error by 0.1 eV (6%) either way. Those are all in Si, SiGe, SiC or SiO₂, and no other material's, passivant's or step's energy was checked. r²SCAN's anharmonic X–H stretches were on average 2.6% from 12 measured ones, some of them on free surfaces. That failed our check, as it did no better between like cases than predicting no change. Against 10 measured levels of dangling bonds at Si and SiC under SiO₂, HSE06 was 0.58 eV off on average (28% of the gap). That failed our check, as it did no better between like cases than predicting no change. On Si its +1/0 levels were on average 0.31 eV too low (28%), and its 0/−1 levels 0.13 eV too high (12%). On SiC those of a C adatom over a second-layer C, which may not be the measured centre, were 2.01 eV too high (62%). Against 46 measured levels of main-group defects in bulk crystals, placed in the middle of such stacks' channels, HSE06 gave a value for 43, and was 0.13 eV off on average (7% of the gap). That missed our marks, but beat predicting no change between like cases. Against 24 measured levels of transition metals placed likewise, HSE06 was 0.18 eV off on average (13% of the gap). That passed our check. Against 9 measured levels in insulators, which are less surely assigned, HSE06 gave a value for 7, and was 0.54 eV off on average (8% of the insulator's calculated gap), mostly too low. That missed our marks, but beat predicting no change between like cases. Against 36 measured valence offsets at insulators, HSE06 was 0.73 eV off on average (36% of their size), mostly too low. That missed our marks, but beat predicting no change between like cases. HSE06's isotropic hyperfine couplings were a median of 22% from 9 measured ones. That missed our marks, but beat predicting no change between like cases. On amorphous Al₂O₃ on bixbyite In₂O₃(001): The disorder of so small a cell leaves a built-in field of about 0.5 V/nm in the film, in HSE06, which shifts its levels with depth."], "members": [{"member": "at a depth of 0.9 Å (In47, which was bonded to six O)", "note": "In HSE06 these two charges are never the lowest together. In HSE06's charge +4, +3 and +2 the passivant isn't bonded to W231, as it is in the rest. A level between the two sorts moves the passivant, which may have a barrier. With the passivant: In charge +2 the atoms ended in different forms in HSE06 and r²SCAN, so part of their difference is one of structure.", "HSE06": 2.73, "HISS": 3.53, "TASK": 1.67, "r²SCAN": 2.09}, {"member": "at a depth of 3.7 Å (In38, which was bonded to six O)", "note": "In HSE06's charge +4, +3 and +2 the passivant isn't bonded to W231, as it is in the rest. A level between the two sorts moves the passivant, which may have a barrier. With the passivant: In charge +2 the atoms ended in different forms in HSE06 and r²SCAN, so part of their difference is one of structure.", "HSE06": 3.29, "HISS": 4.05, "TASK": 2.55, "r²SCAN": 2.35}, {"member": "at a depth of 6.6 Å (In25, which was bonded to six O)", "note": "In HSE06 these two charges are never the lowest together. In HSE06's charge +4, +3 and +2 the passivant isn't bonded to W231, as it is in the rest. A level between the two sorts moves the passivant, which may have a barrier. With the passivant: In charge +3 and +2 the atoms ended in different forms in HSE06 and r²SCAN, so part of their difference is one of structure.", "HSE06": 2.74, "HISS": 3.51, "TASK": 1.79, "r²SCAN": 2.11}], "agreement": {"margin": 0.05, "HISS against HSE06": {"on_each_member's_sign": {"agree": 3, "disagree": 0}, "on_each_pair's_order": {"agree": 2, "disagree": 0, "too_close_to_tell": 1}, "mean_difference": 0.777, "mean_absolute_difference_as_percent_of_the_mean_size": 26.6, "mean_absolute_difference_in_changes_between_members_as_percent_of_their_mean_size": 7.1}, "TASK against HSE06": {"on_each_member's_sign": {"agree": 3, "disagree": 0}, "on_each_pair's_order": {"agree": 2, "disagree": 0, "too_close_to_tell": 1}, "mean_difference": -0.917, "mean_absolute_difference_as_percent_of_the_mean_size": 31.4, "mean_absolute_difference_in_changes_between_members_as_percent_of_their_mean_size": 57.1}, "r²SCAN against HSE06": {"on_each_member's_sign": {"agree": 3, "disagree": 0}, "on_each_pair's_order": {"agree": 2, "disagree": 0, "too_close_to_tell": 1}, "mean_difference": -0.737, "mean_absolute_difference_as_percent_of_the_mean_size": 25.2, "mean_absolute_difference_in_changes_between_members_as_percent_of_their_mean_size": 55.4}}}]}